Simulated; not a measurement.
{"formula": "Bi3InTa4O16", "space_group": "P1", "property": "Seebeck coefficient against doping and temperature", "of": {"carriers": "holes"}, "method": {"name": "Boltzmann equation at a constant relaxation time, on HSE06's bands with spin–orbit coupling, as our own script fitted them to its levels and r²SCAN's", "program": "The DFT code and BoltzTraP2 26.3.1", "known_error": "In our only tests with gaps over 1 eV in r²SCAN, on three oxides and TiCoSb, whose gaps reach 2.2 eV, it fell short of all 14 measured coefficients, typically by a third."}, "notes": ["BoltzTraP2 interpolated the bands from 339 k-points that symmetry leaves distinct, and misses further points near the edges by about 2 meV.", "Each mass is that of one parabolic band with as many holes and the same conductivity or Seebeck coefficient.", "The values without an axis are for grains of all orientations side by side. In so low a symmetry the axes are the conductivity's principal ones, which are found anew at each doping and temperature.", "While one sign of carrier conducts, the coefficient depends on how the relaxation time changes with energy, and not on its length. The second set of values has scattering in proportion to the density of states, which in doped crystals missed measurements by more, nearly always falling short, and sometimes had the wrong sign.", "The highest power factor is sought among the dopings of 10¹⁷ to 10²¹ per cm³ that give the coefficient the carriers' own sign, and leave the Fermi level within 0.5 eV of the gap.", "Doping only moves the Fermi level in the static crystal's bands, which is crude at 10²¹ per cm³. Phonon drag and polarons are left out, and whether the crystal can be so doped or so heated isn't calculated.", "The remaining notes are on the crystal's structure and ground state.", "With spin–orbit coupling a gap in r²SCAN is usually too narrow, so it needn't be nearer the real one than the gap without."], "values": {"net_doping_per_cm3": [1e+18, 1e+19, 1e+20, 1e+21], "seebeck_coefficient_microvolt_per_K": {"300 K": [653, 454, 258, 78], "600 K": [709, 511, 312, 112], "900 K": [733, 534, 335, 131]}, "seebeck_coefficient_with_scattering_by_density_of_states_microvolt_per_K": {"300 K": [611, 413, 217, 39], "600 K": [674, 476, 277, 80], "900 K": [707, 508, 310, 108]}, "seebeck_coefficient_by_axis_microvolt_per_K": {"best conducting": {"300 K": [647, 449, 252, 72], "600 K": [703, 504, 306, 105], "900 K": [727, 528, 329, 124]}, "second": {"300 K": [660, 461, 264, 82], "600 K": [714, 516, 317, 117], "900 K": [738, 540, 341, 137]}, "third": {"300 K": [699, 501, 309, 120], "600 K": [749, 551, 351, 142], "900 K": [761, 563, 364, 157]}}, "conductivity_over_relaxation_time_1e18_per_ohm_m_s": {"300 K": [0.01, 0.1, 1.0, 8.1], "600 K": [0.0073, 0.073, 0.72, 5.7], "900 K": [0.0052, 0.052, 0.51, 4.2]}, "conductivity_over_relaxation_time_by_axis_1e18_per_ohm_m_s": {"best conducting": {"300 K": [0.021, 0.21, 2.1, 16], "600 K": [0.014, 0.14, 1.4, 11], "900 K": [0.0099, 0.099, 0.97, 7.7]}, "second": {"300 K": [0.0083, 0.083, 0.83, 7.0], "600 K": [0.0062, 0.062, 0.61, 5.0], "900 K": [0.0045, 0.045, 0.45, 3.7]}, "third": {"300 K": [0.0013, 0.013, 0.13, 1.6], "600 K": [0.0014, 0.014, 0.14, 1.3], "900 K": [0.0012, 0.012, 0.12, 1.0]}}, "fermi_level_below_the_valence_band_top_eV": {"300 K": [-0.14, -0.08, -0.01, 0.08], "600 K": [-0.33, -0.21, -0.09, 0.05], "900 K": [-0.54, -0.36, -0.18, 0.02]}, "conductivity_mass_in_electron_masses": {"300 K": [2.8, 2.8, 2.8, 3.5], "600 K": [3.8, 3.9, 3.9, 4.9], "900 K": [5.4, 5.4, 5.5, 6.8]}, "seebeck_mass_in_electron_masses": {"300 K": [3.4, 3.4, 3.4, 2.7], "600 K": [2.7, 2.7, 2.6, 2.1], "900 K": [2.1, 2.1, 2.1, 1.7]}, "highest_power_factor_over_relaxation_time_1e10_W_per_m_K2_s": {"300 K": 8.1, "600 K": 9.9, "900 K": 8.8}, "doping_at_that_power_factor_per_cm3": {"300 K": 3e+20, "600 K": 4e+20, "900 K": 5e+20}, "seebeck_coefficient_at_that_power_factor_microvolt_per_K": {"300 K": 170, "600 K": 193, "900 K": 201}, "gap_of_these_bands_eV": 3.85}, "structure": {"cell": {"a": 5.472, "b": 7.705, "c": 7.649, "alpha": 101.53, "beta": 92.48, "gamma": 90.76}, "sites": [["Bi", "1a", 0, 0, 0], ["Bi", "1a", 0.0399, 0.4874, 0.9434], ["Bi", "1a", 0.5339, 0.7375, 0.7045], ["In", "1a", 0.5663, 0.2466, 0.6493], ["Ta", "1a", 0.0381, 0.938, 0.5003], ["Ta", "1a", 0.0585, 0.4324, 0.4807], ["Ta", "1a", 0.503, 0.8035, 0.1697], ["Ta", "1a", 0.5316, 0.303, 0.1474], ["O", "1a", 0.1329, 0.675, 0.5012], ["O", "1a", 0.192, 0.8975, 0.2681], ["O", "1a", 0.2404, 0.2465, 0.995], ["O", "1a", 0.2803, 0.8009, 0.9305], ["O", "1a", 0.2771, 0.4327, 0.7117], ["O", "1a", 0.347, 0.0137, 0.6253], ["O", "1a", 0.3628, 0.3231, 0.3829], ["O", "1a", 0.4224, 0.558, 0.1527], ["O", "1a", 0.5867, 0.0624, 0.1553], ["O", "1a", 0.7207, 0.8275, 0.3706], ["O", "1a", 0.7168, 0.2862, 0.9218], ["O", "1a", 0.7372, 0.7479, 0.9792], ["O", "1a", 0.8029, 0.4847, 0.6606], ["O", "1a", 0.8545, 0.4011, 0.2671], ["O", "1a", 0.8653, 0.928, 0.7198], ["O", "1a", 0.9151, 0.1717, 0.5035]], "relaxed_in": "r²SCAN", "starting_structure": "a calculated one from the Materials Project"}, "ground_state": {"method": "r²SCAN", "program": "dft", "energy_above_hull_meV_per_atom": 29, "magnetic_order": "none"}, "notes_on_the_results": {"notes": ["The bands are r²SCAN's, corrected by a fit to HSE06's own levels at 37 k-points. Near the edges the fit misses a point that is left out of it by about 2 meV, on average.", "The bands have a gap of 3.85 eV, against a gap of 3.12 eV in r²SCAN with spin–orbit coupling.", "Within 0.3 eV of their top, the valence bands have maxima at the zone-boundary point k = (0, 0, 0.5) (one valley) and at the zone-boundary point k = (0.5, 0, 0) (one valley, 0.06 eV lower). Here k is in the reciprocal axes of the conventional cell. Valleys with a barrier of under 15 meV between them count as one.", "The remaining notes are on the crystal's structure and ground state.", "Without spin–orbit coupling, a wide gap in r²SCAN of an oxide of Bi is typically within about 10% of the measured edge of absorption."]}, "run_times": {"this_property": ["r²SCAN+SOC single point with band energies, 10 runs (24 atoms, 36 k-points): from 27 s (bands at 14 k-points) to 2.4 min (bands at 68 k-points) on 16 vCPUs, summing to 16 min.", "Gaussian-process model of a hybrid's correction to the bands, 3 runs: 2 to 4 s each on 4 vCPUs (AMD EPYC), summing to 9 s.", "HSE06+SOC single point with band energies, 4 runs (24 atoms, 12 k-points, light settings): from 2.8 min (bands at 6 k-points) to 3.4 min (bands at 9 k-points) on 32 vCPUs (Intel Xeon), summing to 12 min.", "BoltzTraP2, band interpolation and Boltzmann transport (24 atoms, 22 bands, 339 irreducible k-points): 7 s on 4 vCPUs (AMD EPYC).", "BoltzTraP2, band interpolation and search for valleys (24 atoms, 22 bands, 339 irreducible k-points): 3 s on 4 vCPUs (AMD EPYC).", "Together these used 11 vCPU-hours."]}}